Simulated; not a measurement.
{"formula": "Al4SnO7", "space_group": "Pmn2_1", "property": "band gap under pressure", "method": {"name": "r²SCAN, from cells of slightly less and more volume with the shape and atoms relaxed, at 0 K", "program": "dft", "known_error": "In our tests of r²SCAN on nine mostly stiff crystals without moments, the gap's dE/d ln V was on average 1.0 eV from the measured one and its dE/dP 7 meV per GPa, though a soft crystal's error per GPa can be many times that."}, "notes": ["The slopes leave out spin–orbit coupling, which can change them.", "The remaining notes are on the crystal's structure and ground state.", "The gap in r²SCAN is typically 20 to 30% too narrow, by our tests."], "caution": "Some of these results are doubtful; see the notes after them.", "values": {"gap_slope_with_pressure_meV_per_GPa": 3.4, "gap_slope_with_log_volume_eV": -0.17, "least_direct_gap_slope_with_log_volume_eV": -1.13, "hydrostatic_bulk_modulus_GPa": 51.8}, "structure": {"cell": {"a": 12.64, "b": 5.177, "c": 4.966}, "sites": [["Al", "4b", 0.1207, 0.1699, 0], ["Al", "4b", 0.2443, 0.6732, 0.0139], ["Sn", "2a", 0, 0.6663, 0.3401], ["O", "2a", 0, 0.3104, 0.1005], ["O", "4b", 0.1237, 0.8375, 0.0835], ["O", "4b", 0.1479, 0.1957, 0.6646], ["O", "4b", 0.2199, 0.3643, 0.1676]], "relaxed_in": "r²SCAN", "starting_structure": "a calculated one from the Alexandria database"}, "ground_state": {"method": "r²SCAN", "program": "dft", "energy_above_hull_meV_per_atom": 110, "band_gap_eV": 3.97, "band_gap_with_spin_orbit_eV": 3.95, "magnetic_order": "none"}, "notes_on_the_results": {"notes": ["With 2% less and more volume (steps of 0.02 in ln V), and the shape and atoms relaxed, the pressure changes by +1.06 and −1.01 GPa, which is a bulk modulus of 51.8 GPa. Each 1% of volume changes a by 0.30%, b by 0.22% and c by 0.48%.", "The r²SCAN gap changes by +5 meV when squeezed and by −2 meV when stretched, so dE/d ln V is −0.17 eV and dE/dP is 3.4 meV per GPa. The two sides differ, so that slope is rough.", "The least direct gap changes by +24 meV when squeezed and by −21 meV when stretched, so its dE/d ln V is −1.13 eV and its dE/dP is 21.9 meV per GPa.", "A slope of under 1 eV in the volume is within the method's error, so even its sign is unsure."]}, "run_times": {"this_property": ["r²SCAN relaxation in a fixed cell, 6 runs (24 atoms, 120 k-points): from 15 s (2 steps) to 30 s (5 steps) on 16 vCPUs (AMD EPYC), summing to 2.4 min.", "r²SCAN single point with band energies, 3 runs (24 atoms, 32 k-points, bands at 34 k-points): 10 to 12 s each on 16 vCPUs (AMD EPYC), summing to 32 s.", "Together these used 47 vCPU-minutes."]}}